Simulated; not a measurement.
{"fragment": "cyclo[CCCH2CHCHCHCHCH]", "formula": "C8H7", "face": "Rh(100)", "about": "Part of a network of reactions for the thermal atomic layer deposition of Rh on itself. The slab was cut from the crystal at rev-vdW-DF2's lattice (a = 3.811 Å), and is 7.6 Å thick, with its lowest 60% of atoms held. In rev-vdW-DF2 its surface energy is 14% above that of the lowest face that was tried, (111). In rev-vdW-DF2's tests of this slab with Cl, CO and an adatom, a finer k-mesh than the energies' moved an energy of adsorption by up to 0.01 eV (0.6%), a wider cell (where the site was the same) by 0.007 eV (0.4%), and more held layers by 0.02 eV (1.1%), where the percentages are of those energies' mean size.", "method": "Plane-wave PAW DFT. rev-vdW-DF2 made the structures and vibrations, from starts that learned potentials proposed, and r²SCAN+rVV10, optB88-vdW and RPBE are single points on those structures. optB88-vdW is close kin to rev-vdW-DF2, so their agreement shows little, and RPBE has no dispersion, so it binds large fragments too weakly. A star marks what is adsorbed. Each fragment is alone in its cell on a clean face, where a film that grows is crowded and rough. Energies are electronic, with no zero-point energy unless they say so. The slab is Rh80, with its lowest 48 atoms held, in a cell of 1.16 nm² by 25 Å, with a dipole correction. Its k-mesh is 2×2 shifted for structures and 3×3 for energies, which are extrapolated from a Gaussian smearing of 0.2 eV. Each energy had a search for lower electronic states. rev-vdW-DF2's also tested for a magnet, and the other methods have spin only where it found one. Free molecules and solids were relaxed in rev-vdW-DF2 too, in cells and meshes of their own, and each method has one cutoff for them and the slab. Atoms count as bonded within 1.22 times the sum of their covalent radii plus 0.1 Å, and hollows of different stacking aren't told apart. Wavenumbers are with the slab held still, so by the reduced mass the stretch of a bond to one of its atoms is too low, by up to about half where that atom is much the lighter.", "search": "The learned potential PET-MAD relaxed 112 starts, which were made by docking it at random sites. It then tried 96 changes to the lowest. Another learned potential relaxed 144 more starts. DFT relaxed 4 of the proposed structures.", "known_errors": ["Against 9 binding energies of H, O and small molecules on Ru, Rh and Ir, derived from measurements, the mean absolute error was 0.33 eV (29% of the mean size) in rev-vdW-DF2, 0.49 (43%) in r²SCAN+rVV10, 0.33 (29%) in optB88-vdW and 0.29 (25%) in RPBE. In rev-vdW-DF2, all of them were too strong. RPBE's error is mostly that of NH₃ and two alkanes, which it binds too weakly or not at all. In rev-vdW-DF2, 7 differences between them of over 0.2 eV (0.61 on average) were 25% off, and 100% had the right sign. So rev-vdW-DF2 missed our pass mark (0.2 eV and 25%, with differences under 50% off and 85% right in sign). Trends between faces are barely tested. No measured case had a halogen, a precursor or a large ligand, or was on Mo or a compound.", "A random 75 early fragments were searched again, about three times as hard and from another seed. In rev-vdW-DF2 that found a state over 0.1 eV lower (3% of a mean formation energy) in 6 of them, by at most 0.8 eV. The larger ones among them had had about 50 to 65 starts on PET-MAD, where later ones have 112."], "first_starts_that_became_something_else_on_PET-MAD": {"cyclo[CCCH2CHCHCHCCH]* + H*": 5, "cyclo[CCCH2CHCCHCHCH]* + H*": 4, "[C]1[C][CH]2[CH][CH][CH][CH]2[CH2]1*": 3, "cyclo[CCCCH2CHCHCHCH]* + H*": 3, "others": 5}, "formation_energy_eV": {"reaction": "8 CH4(g) → cyclo[CCCH2CHCHCHCHCH]* + 12.5 H2(g)", "rev-vdW-DF2": 6.89, "r²SCAN+rVV10": 7.63, "optB88-vdW": 7.03, "RPBE": 9.97, "range": "3.08 eV, 39% of their mean size (0.74 eV without RPBE)", "signs": "agree"}, "in_rev-vdW-DF2": {"bonded": "C to 2 Rh (×2); C to 1 Rh (×5)", "bonds_to_the_slab_Å": {"C1–Rh(s)": [2.06, 2.1], "C2–Rh(s)": [2.04, 2.11], "C6–Rh(s)": [2.15], "C8–Rh(s)": [2.21], "C10–Rh(s)": [2.35], "C12–Rh(s)": [2.42], "C14–Rh(s)": [2.11]}, "own_bonds_Å": {"C1–C2": 1.41, "C2–C3": 1.52, "C3–C6": 1.53, "C6–C8": 1.46, "C8–C10": 1.46, "C10–C12": 1.44, "C1–C14": 1.45, "C12–C14": 1.45}, "bader_charge_e": -0.46, "bader_charges_e": {"C1": -0.2, "C2": -0.18, "C3": 0.06, "C6": -0.08, "C8": -0.1, "C10": -0.08, "C12": -0.08, "C14": -0.07}, "work_function_eV": {"clean": 5.37, "with_it": 4.5}, "d_band_centre_of_the_bonded_atoms_when_clean_eV": -1.69, "largest_move_of_a_slab_atom_Å": 0.12, "wavenumbers_cm-1": "89 144 169 232 251 280 316 359 383 397 469 507 545 585 671 689 749 765 798 830 845 857 900 924 998 1009 1064 1125 1175 1207 1245 1314 1316 1344 1361 1397 1406 1413 2907 2915 2955 2998 3009 3023 3037", "poses_and_their_eV_above_it_on_the_structures_mesh": [["C to 2 Rh (×2); C to 1 Rh (×5)", 0.0], ["C to 2 Rh (×2); C to 1 Rh (×5)", 0.17], ["C to 2 Rh (×2); C to 1 Rh (×5)", 0.32]], "structure_Å": "C1 0.00 0.00 1.47; C2 1.41 0.05 1.53; C3 2.13 -0.59 2.71; H4 1.48 -0.68 3.60; H5 3.04 -0.03 2.98; C6 2.54 -1.94 2.11; H7 3.61 -2.18 2.25; C8 1.74 -3.16 2.07; H9 2.27 -4.05 2.44; C10 0.29 -3.32 2.16; H11 0.00 -4.28 2.59; C12 -0.78 -2.35 2.24; H13 -1.71 -2.81 2.58; C14 -0.92 -0.92 2.12; H15 -1.89 -0.53 2.46; Rh(s) -0.67 1.39 0.11; Rh(s) -0.77 -1.33 0.05; Rh(s) 2.05 1.37 0.11; Rh(s) 2.10 -1.34 0.10; Rh(s) 2.05 -3.99 0.05; Rh(s) -0.64 -4.00 0.12"}, "run_times": ["a search for a fragment's poses with the learned potential PET-MAD (95 atoms): 936 s on 16 vCPUs (AMD EPYC).", "relaxations with a learned potential, and not DFT (95 atoms): 32 s on one shared H100.", "rev-vdW-DF2 relaxation of a slab, 5 runs (80 to 95 atoms): 67 to 243 s each on 16 vCPUs (AMD EPYC, Intel Xeon).", "rev-vdW-DF2 single point on a slab, with a search for lower electronic states, 3 runs (80 to 95 atoms): 36 to 509 s each on 16 vCPUs (AMD EPYC).", "r²SCAN+rVV10 single point on a slab, with a search for lower electronic states, 2 runs (80 to 95 atoms): 157 to 276 s each on 16 vCPUs (AMD EPYC).", "optB88-vdW single point on a slab, with a search for lower electronic states, 2 runs (80 to 95 atoms): 129 to 200 s each on 16 vCPUs (Intel Xeon).", "RPBE single point on a slab, with a search for lower electronic states, 2 runs (80 to 95 atoms): 81 to 153 s each on 16 vCPUs (Intel Xeon).", "rev-vdW-DF2 force constants of an adsorbate by finite differences in the DFT code, 3 runs (95 atoms): 860 to 1,257 s each on 16 vCPUs (Intel Xeon)."]}